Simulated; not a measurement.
{"formula": "LiB5O7(OH)2", "space_group": "P2_1/c", "property": "band gap", "method": {"name": "HSE06, without phonons or spin–orbit coupling, but for the values that name the coupling", "program": "dft"}, "notes": ["Coordinates of k are in the reciprocal axes of the conventional cell."], "values": {"band_gap_eV": 7.97, "gap_type": "direct", "valence_top_at": "Γ", "conduction_bottom_at": "Γ", "least_direct_gap_eV": 7.97, "band_gap_with_spin_orbit_eV": 7.97}, "structure": {"cell": {"a": 5.507, "b": 9.065, "c": 13.578, "beta": 91.92}, "sites": [["Li", "4e", 0.0255, 0.0913, 0.1977], ["H", "4e", 0.1598, 0.7403, 0.9225], ["H", "4e", 0.3802, -0.003, 0.0819], ["B", "4e", 0.0153, 0.1674, 0.3991], ["B", "4e", 0.2204, 0.1394, 0.9905], ["B", "4e", 0.265, 0.0379, 0.657], ["B", "4e", 0.3157, 0.1761, 0.8144], ["B", "4e", 0.4015, 0.7011, 0.8192], ["O", "4e", 0.0397, 0.2443, 0.9822], ["O", "4e", 0.149, 0.1948, 0.3192], ["O", "4e", 0.1479, 0.5565, 0.0935], ["O", "4e", 0.1948, 0.0616, 0.7511], ["O", "4e", 0.2003, 0.7328, 0.3553], ["O", "4e", 0.2419, 0.0665, 0.0791], ["O", "4e", 0.3622, 0.1109, 0.9133], ["O", "4e", 0.459, 0.112, 0.6194], ["O", "4e", 0.4565, 0.7237, 0.7242]], "relaxed_in": "r²SCAN", "starting_structure": "a measured one from the Crystallography Open Database"}, "ground_state": {"method": "r²SCAN", "program": "dft", "energy_above_hull_meV_per_atom": 0, "band_gap_eV": 6.78, "magnetic_order": "none"}, "notes_on_the_results": {"notes": ["The valence bands are as high at a point near k = (0.19, 0, −0.26), to within 0.01 eV.", "Spin–orbit coupling doesn't change the gap in r²SCAN on this structure, and so is taken not to change HSE06's."], "on_the_method": {"known_error": "In our tests on 19 crystals other than halides to which it gave over 6 eV, HSE06 missed the measured gap, mostly an edge of absorption, by 0.65 eV on average, and was usually too narrow."}}, "run_times": {"this_property": ["HSE06 single point with band energies (68 atoms, 8 k-points, bands at 5 k-points): 23 s on 32 vCPUs (AMD EPYC).", "r²SCAN+SOC single point with band energies (68 atoms, 16 k-points, with a search for the band edges over many further k-points): 40 s on 16 vCPUs (AMD EPYC).", "Together these used 23 vCPU-minutes.", "Of these, the runs added for a study of the band edges with spin–orbit coupling (methods run: r²SCAN+SOC) used 11 vCPU-minutes.", "A calculation may also rest on runs that weren't added for it."]}}